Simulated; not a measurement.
{"formula": "Rb2RhF5", "space_group": "P4/mmm", "property": "spin–orbit splittings at the band edges", "method": {"name": "r²SCAN with spin–orbit coupling", "program": "dft", "known_error": "In our tests on 11 semiconductors with no atom heavier than tellurium, r²SCAN's split-off energies were typically 5% under the measured ones (in Carrier and Wei, arXiv:cond-mat/0403409), while its gaps are usually too narrow, and its spin splittings have had only one test against measurement (Sakano et al., arXiv:1205.3005)."}, "notes": ["The bands, and so the gap, were made self-consistent with spin–orbit coupling, with no atom moved.", "The crystal has an inversion, which with time reversal keeps every level twofold, so no band's spins are split.", "Coordinates of k are in the reciprocal axes of the conventional cell."], "caution": "The crystal's structure or ground state is in some doubt; see the notes after the results.", "structure": {"cell": {"a": 6.195, "c": 3.982}, "sites": [["Rb", "2e", 0, 0.5, 0.5], ["Rh", "1a", 0, 0, 0], ["F", "1b", 0, 0, 0.5], ["F", "4j", 0.2254, 0.2254, 0]], "relaxed_in": "r²SCAN", "starting_structure": "a calculated one from the Alexandria database"}, "values": {"r²SCAN_gap_without_the_coupling_eV": 0.83, "r²SCAN_gap_with_the_coupling_eV": 0.76, "valence_top_at": "near k = (0.5, 0.42, 0.5)", "conduction_bottom_at": "Γ", "valence_spin_splitting_meV": 0, "valence_spin_splitting_coefficient_α_eV_Å": 0, "conduction_spin_splitting_meV": 0, "conduction_spin_splitting_coefficient_α_eV_Å": 0}, "ground_state": {"method": "r²SCAN", "program": "dft", "energy_above_hull_meV_per_atom": 27, "magnetic_order": "none"}, "notes_on_the_results": {"notes": ["Without the coupling, neither edge is a threefold level that lies clear of the other bands, so no split-off energy is given.", "The remaining notes are on the crystal's structure and ground state.", "The crystal lies 27 meV per atom above another structure of this formula, one built by analogy with a form of Rb₂FeF₅, in space group P2_12_12_1.", "In our tests on compounds of Rh, Ir, Pd, Pt or Au with oxygen or a halogen, so narrow a gap in r²SCAN was typically 45 to 65% narrower than HSE06's, which may itself be too wide."]}, "run_times": {"this_property": ["r²SCAN+SOC single point with band energies (8 atoms, 90 k-points, with a search for the band edges over many further k-points): 4 s on 16 vCPUs (AMD EPYC)."]}}